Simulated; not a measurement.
{"formula": "Pd8SnSb2", "space_group": "Cm", "property": "electric field gradients and quadrupole couplings", "method": {"name": "r²SCAN", "program": "our DFT code", "known_error": "In our tests on 74 crystals, 83 quadrupole couplings of various elements lay typically 10% from the measured ones, and within 25% four times in five, though small ones can be far off."}, "notes": ["The gradients are for atoms at rest. Vzz is the tensor's principal value of largest size. A coupling is the size of eQVzz/h, for the isotope's tabulated quadrupole moment Q (Stone, IAEA, INDC(NDS)-0833, 2021). A site's number counts its element's sites in the structure's order.", "Spin–orbit coupling is left out, which can move the gradients at and beside Sn and Sb. In our tests it moved some heavy elements' by next to nothing, and Bi's in Bi₂Se₃ by over half."], "caution": "Some of these results are doubtful; see the notes after them.", "structure": {"cell": {"a": 7.758, "b": 13.012, "c": 4.384, "beta": 123.08}, "sites": [["Pd", "2a", 0, 0, 0], ["Pd", "2a", 0.2952, 0, 0.7749], ["Pd", "4b", 0.1352, 0.3751, 0.0926], ["Pd", "4b", 0.321, 0.1571, 0.2773], ["Pd", "4b", 0.3487, 0.2953, 0.8025], ["Sn", "2a", 0.5912, 0, 0.5514], ["Sb", "4b", 0.0511, 0.1575, 0.5031]], "relaxed_in": "r²SCAN", "starting_structure": "a calculated one from the Alexandria database"}, "values": {"sites": {"Pd1": {"Vzz_1e21_V_per_m2": -2.98, "asymmetry": 0.69, "isotope": "105Pd", "quadrupole_coupling_size_MHz": 47.5, "highest_NQR_line_MHz": 13.2}, "Pd2": {"Vzz_1e21_V_per_m2": 1.17, "asymmetry": 0.71, "isotope": "105Pd", "quadrupole_coupling_size_MHz": 18.6, "highest_NQR_line_MHz": 5.16}, "Pd3": {"Vzz_1e21_V_per_m2": -2.57, "asymmetry": 0.36, "isotope": "105Pd", "quadrupole_coupling_size_MHz": 41.1, "highest_NQR_line_MHz": 12.0}, "Pd4": {"Vzz_1e21_V_per_m2": 3.11, "asymmetry": 0.52, "isotope": "105Pd", "quadrupole_coupling_size_MHz": 49.7, "highest_NQR_line_MHz": 14.2}, "Pd5": {"Vzz_1e21_V_per_m2": 5.05, "asymmetry": 0.58, "isotope": "105Pd", "quadrupole_coupling_size_MHz": 80.7, "highest_NQR_line_MHz": 22.9}, "Sn": {"Vzz_1e21_V_per_m2": 3.83, "asymmetry": 0.86}, "Sb": {"Vzz_1e21_V_per_m2": -8.03, "asymmetry": 0.82, "Vzz_axis": "at 31° to its shortest bond (to Pd)", "isotope": "121Sb", "quadrupole_coupling_size_MHz": 105, "highest_NQR_line_MHz": 28.7}}}, "ground_state": {"method": "r²SCAN", "program": "our DFT code", "energy_above_hull_meV_per_atom": 32, "magnetic_order": "none"}, "notes_on_the_results": {"notes": ["By Löwdin's projections, Sb's p orbital along the axis of Vzz holds 1.15 electrons, and the two across it 1.09 each on average. These counts move charge from anions to cations, so they compare only between sites with like neighbours, and to about 0.03 electron. In our tests an imbalance of under 0.2 electron followed the gradient poorly.", "The gradient at Pd1, Pd2, Pd3, Pd4 and Pd5 is what is left of large parts that cancel. In our repeats of gradients over 0.3 × 10²¹ V/m² that passed our other checks, our DFT code's and VASP's sizes differed by over a quarter at 3 of 36 sites of Pd and 12 of 55 of Pt.", "At Pd1, Pd2, Pd3, Pd4, Pd5 and Sn, a coarser mesh of k-points may change the gradient by up to a quarter, or by 0.04 × 10²¹ V/m² where it is small.", "Where the asymmetry is near 1, Vzz's sign and axis say little."]}, "run_times": {"this_property": ["Our DFT code, r²SCAN single point with electric field gradients, 2 runs (11 atoms): 26 s (539 k-points) and 64 s (1,024 k-points) on 16 vCPUs (Intel Xeon).", "Our DFT code, r²SCAN single point (11 atoms, 480 k-points): 50 s on 16 vCPUs (Intel Xeon).", "Together these used 37 vCPU-minutes."]}}